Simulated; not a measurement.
{"subject": "Diffusion of Cu along the Σ5 (210)[001] symmetric tilt boundary of Ta (bcc)", "series": ["Solutes and the host's own atoms diffusing along the Σ5 (210)[001] symmetric tilt boundary of Ta (bcc), in which the moving element changes", "Diffusion of Cu along grain boundaries of Ta (bcc), in which the boundary changes", "Diffusion of Cu along the Σ5 (210)[001] symmetric tilt boundary of metals, in which the host changes"], "method": "Plane-wave PAW r²SCAN, at a cutoff of 450 eV, with no spin–orbit coupling, zero-point energy, tunnelling or entropy. The periodic cell has 224 sites and one defect, 12.4 Å from its images. Its size is fixed, as are the atoms at its second boundary, 14.1 Å away. The perfect crystal's cell has 128 sites, and meshes that are about as dense. A learned potential proposed the defect's forms and the hops between them, some of several atoms at once, within about 4.5 Å of the boundary. An optimiser of ours then relaxed on r²SCAN's forces the forms that might be lowest, and the forms and saddles of the lowest routes, aiming at 0.03 eV/Å, on 3 k-points and with a Gaussian smearing of 0.25 eV. Those runs had no spin. It passed by those of the host's hops that the potential, corrected by the case's DFT results, put about 0.3 eV or more under their route's top. For some lesser hop it found only a path that stays under the route's top, and no saddle. Hops in which atoms pass from site to site in a ring round the cell were left out. Each relaxed hop was traced from end to end, in steps that move no atom by more than about 1 Å, so a short one may have no points but its ends and its top. No frequencies were calculated. Each energy is a single point on 15 k-points, with a search for lower electronic states, extrapolated from a smearing of 0.15 eV. There the program solves a few k-points and interpolates to the rest, and the search's trials take a coarser mesh. The other methods are such single points on r²SCAN's deciding structures, on 15 k-points, scaled to their own volume of Ta: PBEsol (360 eV, lengths × 0.9924) and RPBE (360 eV, lengths × 1.0104). Lengths, charges and moments are r²SCAN's. A route is a chain of hops that carries Cu on without end, at least partly along the named direction, and its migration barrier is its highest point over that defect's lowest form. A guest and its vacancy or extra atom travel together, within about half the cell's width, so routes on which they part are left out. Each activation energy counts from the lowest state in its own cell, so where the boundary binds the mover it can have a higher one than the crystal and still carry more. An activation energy adds the cost of forming that defect from the lowest state of Cu in the same cell, with the host's atoms taken from or given to the perfect crystal.", "known_errors": "In random cases without a gap, a second search, twice as hard and on another potential, changed the easiest direction's value by 0.03 eV on average (2% of the mean value), and by over 0.1 eV in 4 of 32, and the other direction's by 0.02 eV on average (1% of the mean value), and by over 0.1 eV in 3 of 32. In tests, mostly of metals' grain boundaries, a new search in a cell of about twice the area changed the easiest direction's value by 0.15 eV on average (8% of the mean value), and by over 0.1 eV in 7 of 12, and the other direction's by 0.13 eV on average (6% of the mean value), and by over 0.1 eV in 3 of 11. One ordered boundary or interface at 0 K isn't a real one, which is more disordered and has many routes.", "lab_check": "This sort missed its lab check, of activation energies in metals. Differences between guests in one metal were off by 0.41 eV, or 148% of their measured size. Differences between metals' self-diffusion were off by 0.50 eV, or 54% of their measured size. Most guests' measurements are of the triple product, which includes segregation, and were compared with the route's top over the guest in the perfect crystal. The median of three of our higher-energy boundaries stood for a polycrystal. Each was taken in its easiest direction, though a real polycrystal needs the harder ones too.", "clean_boundary": {"method": "r²SCAN", "crystal": "bcc", "sigma": 5, "disorientation_deg": 36.87, "energy_J_m2": 1.432, "excess_volume_A": 0.26, "roomiest_hole_radius_A": 2.14, "roomiest_hole_radius_in_the_bulk_A": 1.85, "repeat_in_coincidence_cells": 3, "found_by": "A search of 24,190 trials on interatomic potentials, ranked by the learned PET-MAD, varied the grains' slide, the boundary's number of atoms and its repeat, at the crystal's composition. r²SCAN relaxed the lowest candidates, and this is the lowest of those that ended soundly, or the simplest that ties with it. Another form lies within 3% of its energy.", "parted_faces": "That work of separation is to the faces that its cut leaves. "}, "in_the_perfect_crystal": [{"defect": "Cu on a site", "searched": {"PET-MAD": {"starts": 5, "forms": 1}, "r²SCAN": {"forms": 1}}, "forms": [{"form": "A", "Cu": {"neighbours_A": {"Ta": [2.84, 2.84, 2.84, 2.84, 2.84, 2.84, 2.84, 2.84, 3.32, 3.32, 3.32, 3.32, 3.32, 3.32]}, "next_atom_beyond_those_A": 4.66, "Voronoi_volume_A3": 17.8, "from_the_nearest_Ta_site_A": 0.0, "Bader_charge_e": -0.8}, "over_the_lowest_form_eV": {"r²SCAN": 0.0}}], "lowest_form_over_the_lowest_state_of_Cu_here_eV": {"r²SCAN": 0.0, "PBEsol": 0.0, "RPBE": 0.0}}, {"defect": "Cu in place of Ta, with one Ta vacancy", "searched": {"PET-MAD": {"starts": 25, "forms": 5, "paths": 8}, "r²SCAN": {"forms": 2, "paths": 1}}, "forms": [{"form": "A", "Cu": {"neighbours_A": {"Ta": [2.81, 2.81, 2.81, 2.81, 2.83, 2.83, 2.83, 2.83, 3.23, 3.28, 3.28, 3.28, 3.28]}, "next_atom_beyond_those_A": 4.6, "Voronoi_volume_A3": 17.5, "from_the_nearest_Ta_site_A": 0.08, "Bader_charge_e": -0.92}, "emptiest_Ta_site_before_it_was_emptied": {"neighbours_A": {"Ta": [2.86, 2.86, 2.86, 2.86, 2.86, 2.86, 2.86, 2.86, 3.3, 3.3, 3.3, 3.3, 3.3, 3.3]}, "next_atom_beyond_those_A": 4.67, "Voronoi_volume_A3": 18.0}, "nearest_atom_to_that_site_now_A": 2.68, "Cu_to_that_A": 3.38, "over_the_lowest_form_eV": {"r²SCAN": 0.0}}, {"form": "B", "Cu": {"neighbours_A": {"Ta": [2.8, 2.8, 2.81, 2.82, 2.86, 2.86, 2.86, 3.22, 3.23, 3.23, 3.3, 3.3, 3.3]}, "next_atom_beyond_those_A": 4.59, "Voronoi_volume_A3": 18.9, "from_the_nearest_Ta_site_A": 0.03, "Bader_charge_e": -0.75}, "emptiest_Ta_site_before_it_was_emptied": {"neighbours_A": {"Ta": [2.86, 2.86, 2.86, 2.86, 2.86, 2.86, 2.86, 2.86, 3.3, 3.3, 3.3, 3.3, 3.3, 3.3]}, "next_atom_beyond_those_A": 4.67, "Voronoi_volume_A3": 18.0}, "nearest_atom_to_that_site_now_A": 2.66, "Cu_to_that_A": 2.89, "over_the_lowest_form_eV": {"r²SCAN": 0.4}}], "lowest_form_over_the_lowest_state_of_Cu_here_eV": {"r²SCAN": 2.7, "PBEsol": 2.75, "RPBE": 2.52}, "main_hops": [{"hop": 1, "between_forms": ["B", "B"], "atoms_that_move_A": [["Cu", 2.93]], "Cu_at_the_top": {"neighbours_A": {"Ta": [2.73, 2.73, 2.73, 2.74, 2.74, 2.74]}, "next_atom_beyond_those_A": 3.41, "Voronoi_volume_A3": 20.2, "Bader_charge_e": -0.61}, "top_over_its_two_ends_eV": {"r²SCAN": [0.78, 0.78]}, "top_over_the_lowest_form_eV": {"r²SCAN": 1.18}}], "lowest_route_in_any_direction": {"hops_in_a_repeat": 5, "repeat_A": 2.86, "highest_hop": 1, "migration_barrier_eV": {"r²SCAN": 1.18, "PBEsol": 1.07, "RPBE": 0.98}}}, {"defect": "Cu as an interstitial, or on a site beside an interstitial Ta atom", "searched": {"PET-MAD": {"starts": 77, "forms": 7, "paths": 227}, "r²SCAN": {"forms": 2, "paths": 4, "further_tops_looked_at": 16}}, "forms": [{"form": "A", "Cu": {"neighbours_A": {"Ta": [2.24, 2.35, 2.36, 2.62, 2.62]}, "next_atom_beyond_those_A": 3.12, "Voronoi_volume_A3": 15.0, "from_the_nearest_Ta_site_A": 1.36, "Bader_charge_e": -1.16}, "host_atoms_well_off_their_sites": 1, "over_the_lowest_form_eV": {"r²SCAN": 0.0}}, {"form": "B", "Cu": {"neighbours_A": {"Ta": [2.26, 2.27, 2.5, 2.51, 2.78, 2.79]}, "next_atom_beyond_those_A": 3.15, "Voronoi_volume_A3": 14.8, "from_the_nearest_Ta_site_A": 1.51, "Bader_charge_e": -1.17}, "over_the_lowest_form_eV": {"r²SCAN": 0.04}}], "lowest_form_over_the_lowest_state_of_Cu_here_eV": {"r²SCAN": 2.81, "PBEsol": 3.08, "RPBE": 2.91}, "main_hops": [{"hop": 1, "between_forms": ["A", "A"], "atoms_that_move_A": [["Cu", 2.37], ["Ta", 0.99], ["Ta", 0.92]], "Cu_at_the_top": {"neighbours_A": {"Ta": [2.26, 2.27, 2.5, 2.51, 2.77, 2.8]}, "next_atom_beyond_those_A": 3.14, "Voronoi_volume_A3": 14.8, "Bader_charge_e": -1.17}, "top_over_its_two_ends_eV": {"r²SCAN": [0.04, 0.04]}, "top_over_the_lowest_form_eV": {"r²SCAN": 0.04}}], "lowest_route_in_any_direction": {"hops_in_a_repeat": 2, "repeat_A": 3.3, "highest_hop": 1, "migration_barrier_eV": {"r²SCAN": 0.04, "PBEsol": 0.05, "RPBE": 0.05}}}], "at_the_boundary": [{"defect": "Cu on a site", "searched": {"PET-MAD": {"starts": 35, "forms": 19}, "r²SCAN": {"forms": 1}}, "forms": [{"form": "A", "Cu": {"height_A": 2.59, "neighbours_A": {"Ta": [2.54, 2.58, 2.64, 2.67, 2.71, 2.81, 2.93, 2.97, 3.04, 3.18]}, "next_atom_beyond_those_A": 3.53, "Voronoi_volume_A3": 16.4, "from_the_nearest_Ta_site_A": 0.28, "Bader_charge_e": -0.96}, "over_the_lowest_form_eV": {"r²SCAN": 0.0}}], "lowest_form_over_the_lowest_state_of_Cu_here_eV": {"r²SCAN": 0.0, "PBEsol": 0.0, "RPBE": 0.0}}, {"defect": "Cu in place of Ta, with one Ta vacancy", "searched": {"PET-MAD": {"starts": 292, "forms": 291, "paths": 480}, "r²SCAN": {"forms": 34, "paths": 19, "further_tops_looked_at": 14}}, "forms": [{"form": "A", "Cu": {"height_A": 2.46, "neighbours_A": {"Ta": [2.55, 2.58, 2.61, 2.77, 2.78, 2.83, 2.89, 2.99, 3.12, 3.17, 3.3]}, "next_atom_beyond_those_A": 4.06, "Voronoi_volume_A3": 16.5, "from_the_nearest_Ta_site_A": 0.24, "Bader_charge_e": -1.06}, "emptiest_Ta_site_before_it_was_emptied": {"height_A": 2.43, "neighbours_A": {"Ta": [2.63, 2.68, 2.73, 2.76, 2.79, 2.87, 3.08, 3.1, 3.18, 3.24, 3.27, 3.34, 3.39]}, "next_atom_beyond_those_A": 4.46, "Voronoi_volume_A3": 17.6}, "nearest_atom_to_that_site_now_A": 1.8, "Cu_to_that_A": 3.41, "host_atoms_well_off_their_sites": 1, "over_the_lowest_form_eV": {"r²SCAN": 0.0}}, {"form": "B", "Cu": {"height_A": 1.11, "neighbours_A": {"Ta": [2.53, 2.54, 2.61, 2.67, 2.69, 2.69, 2.74, 2.92, 2.96]}, "next_atom_beyond_those_A": 3.6, "Voronoi_volume_A3": 15.7, "from_the_nearest_Ta_site_A": 0.3, "Bader_charge_e": -1.17}, "emptiest_Ta_site_before_it_was_emptied": {"height_A": 0.55, "neighbours_A": {"Ta": [2.63, 2.73, 2.8, 2.8, 2.8, 2.84, 2.89, 2.94, 3.01, 3.07, 3.08, 3.25]}, "next_atom_beyond_those_A": 4.19, "Voronoi_volume_A3": 16.9}, "nearest_atom_to_that_site_now_A": 1.97, "Cu_to_that_A": 2.78, "over_the_lowest_form_eV": {"r²SCAN": 0.1}}, {"form": "C", "Cu": {"height_A": 2.65, "neighbours_A": {"Ta": [2.48, 2.54, 2.66, 2.7, 2.7, 2.76, 2.85, 2.89, 3.01, 3.06]}, "next_atom_beyond_those_A": 3.78, "Voronoi_volume_A3": 15.7, "from_the_nearest_Ta_site_A": 0.42, "Bader_charge_e": -1.07}, "emptiest_Ta_site_before_it_was_emptied": {"height_A": 1.31, "neighbours_A": {"Ta": [2.67, 2.72, 2.73, 2.8, 2.8, 2.83, 2.84, 2.91, 2.94, 3.07, 3.14, 3.25]}, "next_atom_beyond_those_A": 4.33, "Voronoi_volume_A3": 16.6}, "nearest_atom_to_that_site_now_A": 2.17, "Cu_to_that_A": 5.96, "over_the_lowest_form_eV": {"r²SCAN": 0.6}}, {"form": "D", "Cu": {"height_A": 2.44, "neighbours_A": {"Ta": [2.6, 2.67, 2.68, 2.7, 2.72, 2.79, 2.92, 3.14, 3.19, 3.26]}, "next_atom_beyond_those_A": 3.3, "Voronoi_volume_A3": 16.9, "from_the_nearest_Ta_site_A": 0.18, "Bader_charge_e": -0.89}, "emptiest_Ta_site_before_it_was_emptied": {"height_A": 1.31, "neighbours_A": {"Ta": [2.67, 2.72, 2.73, 2.8, 2.8, 2.83, 2.84, 2.91, 2.94, 3.07, 3.14, 3.25]}, "next_atom_beyond_those_A": 4.33, "Voronoi_volume_A3": 16.6}, "nearest_atom_to_that_site_now_A": 2.22, "Cu_to_that_A": 4.6, "over_the_lowest_form_eV": {"r²SCAN": 1.18}}, {"form": "E", "Cu": {"height_A": 0.32, "neighbours_A": {"Ta": [2.52, 2.6, 2.61, 2.73, 2.76, 2.82, 3.0, 3.04, 3.11, 3.17]}, "next_atom_beyond_those_A": 3.56, "Voronoi_volume_A3": 17.0, "from_the_nearest_Ta_site_A": 0.64, "Bader_charge_e": -0.94}, "emptiest_Ta_site_before_it_was_emptied": {"height_A": 0.02, "neighbours_A": {"Ta": [2.68, 2.73, 2.8, 2.9, 2.92, 2.93, 2.96, 3.16, 3.17, 3.2, 3.35]}, "next_atom_beyond_those_A": 3.39, "Voronoi_volume_A3": 18.7}, "nearest_atom_to_that_site_now_A": 1.94, "Cu_to_that_A": 3.93, "over_the_lowest_form_eV": {"r²SCAN": 1.61}}, {"form": "F", "Cu": {"height_A": 1.94, "neighbours_A": {"Ta": [2.37, 2.38, 2.58, 2.62, 2.83, 2.86]}, "next_atom_beyond_those_A": 2.98, "Voronoi_volume_A3": 15.9, "from_the_nearest_Ta_site_A": 1.32, "Bader_charge_e": -1.08}, "emptiest_Ta_site_before_it_was_emptied": {"height_A": 1.31, "neighbours_A": {"Ta": [2.67, 2.72, 2.73, 2.8, 2.8, 2.83, 2.84, 2.91, 2.94, 3.07, 3.14, 3.25]}, "next_atom_beyond_those_A": 4.33, "Voronoi_volume_A3": 16.6}, "nearest_atom_to_that_site_now_A": 2.0, "Cu_to_that_A": 3.26, "host_atoms_well_off_their_sites": 3, "over_the_lowest_form_eV": {"r²SCAN": 1.83}}, {"form": "G", "Cu": {"height_A": 0.35, "neighbours_A": {"Ta": [2.81, 2.84, 2.85, 2.9, 2.96, 2.98, 3.06, 3.21, 3.22, 3.35, 3.48]}, "next_atom_beyond_those_A": 3.66, "Voronoi_volume_A3": 21.2, "from_the_nearest_Ta_site_A": 0.52, "Bader_charge_e": -0.6}, "emptiest_Ta_site_before_it_was_emptied": {"height_A": 2.35, "neighbours_A": {"Ta": [2.68, 2.79, 2.79, 2.8, 2.83, 2.85, 3.05, 3.09, 3.16, 3.24, 3.32]}, "next_atom_beyond_those_A": 3.52, "Voronoi_volume_A3": 18.3}, "nearest_atom_to_that_site_now_A": 2.21, "Cu_to_that_A": 2.21, "over_the_lowest_form_eV": {"r²SCAN": 2.13}}, {"form": "H", "Cu": {"height_A": 2.26, "neighbours_A": {"Ta": [2.65, 2.7, 2.75, 2.77, 2.78, 2.99, 3.06, 3.08, 3.1]}, "next_atom_beyond_those_A": 3.42, "Voronoi_volume_A3": 19.9, "from_the_nearest_Ta_site_A": 0.13, "Bader_charge_e": -0.83}, "emptiest_Ta_site_before_it_was_emptied": {"height_A": 0.02, "neighbours_A": {"Ta": [2.68, 2.73, 2.8, 2.9, 2.92, 2.93, 2.96, 3.16, 3.17, 3.2, 3.35]}, "next_atom_beyond_those_A": 3.39, "Voronoi_volume_A3": 18.7}, "nearest_atom_to_that_site_now_A": 2.35, "Cu_to_that_A": 2.64, "over_the_lowest_form_eV": {"r²SCAN": 2.36}}], "lowest_form_over_the_lowest_state_of_Cu_here_eV": {"r²SCAN": 0.8, "PBEsol": 0.82, "RPBE": 0.74}, "main_hops": [{"hop": 1, "between_forms": ["F", "B"], "atoms_that_move_A": [["Cu", 3.09], ["Ta", 0.84]], "Cu_at_the_top": {"height_A": 1.74, "neighbours_A": {"Ta": [2.38, 2.4, 2.58, 2.62, 2.62, 2.78]}, "next_atom_beyond_those_A": 3.23, "Voronoi_volume_A3": 16.8, "Bader_charge_e": -1.08}, "top_over_its_two_ends_eV": {"r²SCAN": [0.22, 1.95]}, "top_over_the_lowest_form_eV": {"r²SCAN": 2.05}}, {"hop": 2, "between_forms": ["D", "C"], "atoms_that_move_A": [["Ta", 2.37], ["Ta", 0.85]], "Ta_at_the_top": {"height_A": 0.08, "neighbours_A": {"Ta": [2.52, 2.59, 2.6, 2.6, 2.64]}, "next_atom_beyond_those_A": 3.09, "Voronoi_volume_A3": 18.5, "Bader_charge_e": -0.34}, "top_over_its_two_ends_eV": {"r²SCAN": [1.28, 1.85]}, "top_over_the_lowest_form_eV": {"r²SCAN": 2.45}}, {"hop": 3, "between_forms": ["H", "G"], "atoms_that_move_A": [["Cu", 2.16]], "Cu_at_the_top": {"height_A": 1.55, "neighbours_A": {"Ta": [2.7, 2.76, 2.79, 2.83, 2.88, 3.1, 3.14, 3.38]}, "next_atom_beyond_those_A": 3.5, "Voronoi_volume_A3": 21.8, "Bader_charge_e": -0.63}, "top_over_its_two_ends_eV": {"r²SCAN": [0.17, 0.4]}, "top_over_the_lowest_form_eV": {"r²SCAN": 2.53}}, {"hop": 4, "between_forms": ["G", "E"], "atoms_that_move_A": [["Ta", 3.1], ["Cu", 0.96]], "Cu_at_the_top": {"height_A": 0.36, "neighbours_A": {"Ta": [2.65, 2.7, 2.72, 2.73, 2.92, 2.94, 2.97, 3.03, 3.13, 3.3]}, "next_atom_beyond_those_A": 3.52, "Voronoi_volume_A3": 18.7, "Bader_charge_e": -0.83}, "top_over_its_two_ends_eV": {"r²SCAN": [0.66, 1.18]}, "top_over_the_lowest_form_eV": {"r²SCAN": 2.79}}], "lowest_route_along_[001]": {"hops_in_a_repeat": 28, "repeat_A": {"[001]": 9.91, "[1-20]": 7.39}, "highest_hop": 4, "migration_barrier_eV": {"r²SCAN": 2.79, "PBEsol": 2.73, "RPBE": 2.57}}, "lowest_route_along_[1-20]": {"hops_in_a_repeat": 24, "repeat_A": {"[001]": 0.0, "[1-20]": 7.39}, "highest_hop": 2, "migration_barrier_eV": {"r²SCAN": 2.45, "PBEsol": 2.31, "RPBE": 2.41}}}, {"defect": "Cu as an interstitial, or on a site beside an interstitial Ta atom", "searched": {"PET-MAD": {"starts": 319, "forms": 70, "paths": 639}, "r²SCAN": {"forms": 12, "paths": 11, "further_tops_looked_at": 17}}, "forms": [{"form": "A", "Cu": {"height_A": 1.5, "neighbours_A": {"Ta": [2.41, 2.47, 2.49, 2.7, 2.79, 2.87, 2.88, 2.94]}, "next_atom_beyond_those_A": 3.22, "Voronoi_volume_A3": 15.8, "from_the_nearest_Ta_site_A": 1.55, "Bader_charge_e": -1.03}, "host_atoms_well_off_their_sites": 1, "over_the_lowest_form_eV": {"r²SCAN": 0.0}}, {"form": "B", "Cu": {"height_A": 1.18, "neighbours_A": {"Ta": [2.41, 2.51, 2.55, 2.6, 2.61, 2.69, 2.91]}, "next_atom_beyond_those_A": 3.25, "Voronoi_volume_A3": 16.0, "from_the_nearest_Ta_site_A": 1.39, "Bader_charge_e": -1.17}, "host_atoms_well_off_their_sites": 1, "over_the_lowest_form_eV": {"r²SCAN": 0.53}}, {"form": "C", "Cu": {"height_A": 2.56, "neighbours_A": {"Ta": [2.32, 2.43, 2.44, 2.62, 2.65, 2.73, 2.75, 2.92]}, "next_atom_beyond_those_A": 3.02, "Voronoi_volume_A3": 14.2, "from_the_nearest_Ta_site_A": 1.52, "Bader_charge_e": -1.19}, "over_the_lowest_form_eV": {"r²SCAN": 1.08}}, {"form": "D", "Cu": {"height_A": 1.26, "neighbours_A": {"Ta": [2.33, 2.39, 2.4, 2.45, 2.62, 2.69, 2.84]}, "next_atom_beyond_those_A": 3.16, "Voronoi_volume_A3": 14.4, "from_the_nearest_Ta_site_A": 1.69, "Bader_charge_e": -1.24}, "over_the_lowest_form_eV": {"r²SCAN": 2.37}}, {"form": "E", "Cu": {"height_A": 3.84, "neighbours_A": {"Ta": [2.32, 2.43, 2.46, 2.65, 2.72, 2.89]}, "next_atom_beyond_those_A": 3.09, "Voronoi_volume_A3": 15.9, "from_the_nearest_Ta_site_A": 1.27, "Bader_charge_e": -1.04}, "host_atoms_well_off_their_sites": 1, "over_the_lowest_form_eV": {"r²SCAN": 2.44}}], "lowest_form_over_the_lowest_state_of_Cu_here_eV": {"r²SCAN": 0.17, "PBEsol": 0.3, "RPBE": 0.23}, "main_hops": [{"hop": 1, "between_forms": ["D", "B"], "atoms_that_move_A": [["Cu", 2.6], ["Ta", 0.84]], "Cu_at_the_top": {"height_A": 1.26, "neighbours_A": {"Ta": [2.33, 2.39, 2.4, 2.45, 2.62, 2.69, 2.84]}, "next_atom_beyond_those_A": 3.16, "Voronoi_volume_A3": 14.4, "Bader_charge_e": -1.24}, "top": "Its higher end, as no barrier was found between the two.", "top_over_its_two_ends_eV": {"r²SCAN": [0.0, 1.85]}, "top_over_the_lowest_form_eV": {"r²SCAN": 2.37}}, {"hop": 2, "between_forms": ["D", "B"], "atoms_that_move_A": [["Cu", 3.04]], "Cu_at_the_top": {"height_A": 1.63, "neighbours_A": {"Ta": [2.33, 2.36, 2.43, 2.45]}, "next_atom_beyond_those_A": 2.74, "Voronoi_volume_A3": 15.3, "Bader_charge_e": -1.15}, "top_over_its_two_ends_eV": {"r²SCAN": [0.03, 1.87]}, "top_over_the_lowest_form_eV": {"r²SCAN": 2.4}}, {"hop": 3, "between_forms": ["C", "E"], "atoms_that_move_A": [["Cu", 2.01], ["Ta", 1.25], ["Ta", 0.82]], "Cu_at_the_top": {"height_A": 3.35, "neighbours_A": {"Ta": [2.31, 2.44, 2.53, 2.59, 2.63]}, "next_atom_beyond_those_A": 2.93, "Voronoi_volume_A3": 15.9, "Bader_charge_e": -1.0}, "top_over_its_two_ends_eV": {"r²SCAN": [1.53, 0.17]}, "top_over_the_lowest_form_eV": {"r²SCAN": 2.61}}], "lowest_route_along_[001]": {"hops_in_a_repeat": 10, "repeat_A": {"[001]": 9.91, "[1-20]": 0.0}, "highest_hop": 2, "migration_barrier_eV": {"r²SCAN": 2.4, "PBEsol": 2.36, "RPBE": 2.29}}, "lowest_route_along_[1-20]": {"hops_in_a_repeat": 7, "repeat_A": {"[001]": 0.0, "[1-20]": 7.39}, "highest_hop": 3, "migration_barrier_eV": {"r²SCAN": 2.61, "PBEsol": 2.62, "RPBE": 2.49}}}], "result": {"in the perfect crystal": {"carried_in_r²SCAN_by": "Cu as an interstitial, or on a site beside an interstitial Ta atom", "activation_energy_eV": {"r²SCAN": 2.85, "PBEsol": 3.13, "RPBE": 2.95}}, "along [001]": {"carried_in_r²SCAN_by": "Cu as an interstitial, or on a site beside an interstitial Ta atom", "activation_energy_eV": {"r²SCAN": 2.58, "PBEsol": 2.66, "RPBE": 2.52}}, "along [1-20]": {"carried_in_r²SCAN_by": "Cu as an interstitial, or on a site beside an interstitial Ta atom", "activation_energy_eV": {"r²SCAN": 2.78, "PBEsol": 2.92, "RPBE": 2.72}}, "segregation_energy_eV_negative_if_bound": {"r²SCAN": -0.82, "PBEsol": -0.76, "RPBE": -0.73}, "easiest_top_over_the_lowest_state_in_the_perfect_crystal_eV": {"r²SCAN": 1.76, "PBEsol": 1.89, "RPBE": 1.8}, "easiest_direction_less_the_perfect_crystal_eV": {"r²SCAN": -0.28, "PBEsol": -0.47, "RPBE": -0.43}, "agreement": "The methods agree on the sign. In r²SCAN, PBEsol and RPBE the activation energy is lower along the boundary. They span 0.19 eV, or 40% of the largest.", "with_the_segregation_energy_counted": {"about": "That difference plus the segregation energy is the change in the activation energy of the flux of Cu, while it's dilute and in equilibrium with the perfect crystal. A strongly bound one soon fills its sites, and then gains less.", "easiest_direction_less_the_perfect_crystal_eV": {"r²SCAN": -1.09, "PBEsol": -1.24, "RPBE": -1.16}, "agreement": "The methods agree on the sign. In r²SCAN, PBEsol and RPBE that flux has a lower activation energy along the boundary. They span 0.15 eV, or 12% of the largest."}, "log10_rates": {"about": "The common logarithm of (kT/h) exp(−E/kT), per second, with that activation energy as E. The prefactor is assumed, and entropies and correlation are left out, so it may be off by a few powers of ten.", "at_100_C": {"easiest direction": {"r²SCAN": -22.0, "PBEsol": -23.0, "RPBE": -21.1, "spread": 1.9}, "perfect crystal": {"r²SCAN": -25.6, "PBEsol": -29.4, "RPBE": -27.0, "spread": 3.8}}, "at_400_C": {"easiest direction": {"r²SCAN": -6.2, "PBEsol": -6.8, "RPBE": -5.7, "spread": 1.1}, "perfect crystal": {"r²SCAN": -8.2, "PBEsol": -10.3, "RPBE": -8.9, "spread": 2.1}}}}, "structures": {"of": "Cu as an interstitial, or on a site beside an interstitial Ta atom, at the boundary, relaxed in r²SCAN", "cell_A": [[9.9145, 7.3898, 0.0], [-9.9145, 7.3898, 0.0], [0.0, 0.0, 28.1144]], "boundary_at_z_A": 14.06, "symbols": "Ta Ta Ta Ta Ta Ta Ta Ta Ta Ta Ta Ta Ta Ta Ta Ta Ta Ta Ta Ta Ta Ta Ta Ta Ta Ta Ta Ta Ta Ta Ta Ta Ta Ta Ta Ta Ta Ta Ta Ta Ta Ta Ta Ta Ta Ta Ta Ta Ta Ta Ta Ta Ta Ta Ta Ta Ta Ta Ta Ta Ta Ta Ta Ta Ta Ta Ta Ta Ta Ta Ta Ta Ta Ta Ta Ta Ta Ta Ta Ta Ta Ta Ta Ta Ta Ta Ta Ta Ta Ta Ta Ta Ta Ta Ta Ta Ta Ta Ta Ta Ta Ta Ta Ta Ta Ta Ta Ta Ta Ta Ta Ta Ta Ta Ta Ta Ta Ta Ta Ta Ta Ta Ta Ta Ta Ta Ta Ta Ta Ta Ta Ta Ta Ta Ta Ta Ta Ta Ta Ta Ta Ta Ta Ta Ta Ta Ta Ta Ta Ta Ta Ta Ta Ta Ta Ta Ta Ta Ta Ta Ta Ta Ta Ta Ta Ta Ta Ta Ta Ta Ta Ta Ta Ta Ta Ta Ta Ta Ta Ta Ta Ta Ta Ta Ta Ta Ta Ta Ta Ta Ta Ta Ta Ta Ta Ta Ta Ta Ta Ta Ta Ta Ta Ta Ta Ta Ta Ta Ta Ta Ta Ta Ta Ta Ta Ta Ta Ta Ta Ta Ta Ta Ta Ta Cu", "lowest_form_A": [[2.48, 3.05, 0.0], [7.44, 1.54, 0.0], [0.8, 0.69, 0.02], [6.15, 6.2, 0.55], [5.23, 3.34, 0.74], [7.93, 4.27, 1.31], [3.5, 5.59, 1.38], [0.66, 5.25, 1.45], [4.3, 5.25, 26.66], [1.45, 5.59, 26.74], [6.94, 4.27, 26.8], [9.64, 3.34, 27.37], [8.72, 6.2, 27.56], [4.16, 0.69, 28.09], [2.48, 10.44, 0.0], [7.44, 8.93, 0.0], [0.8, 8.08, 0.02], [6.15, 13.59, 0.55], [5.23, 10.73, 0.74], [7.93, 11.66, 1.31], [3.5, 12.98, 1.38], [0.66, 12.64, 1.45], [4.3, 12.64, 26.66], [1.45, 12.98, 26.74], [6.94, 11.66, 26.8], [9.64, 10.73, 27.37], [8.72, 13.59, 27.56], [4.16, 8.08, 28.09], [8.55, 7.23, 2.19], [0.13, 2.45, 2.26], [2.1, 0.39, 2.34], [5.33, 0.46, 2.42], [3.69, 2.67, 2.87], [7.1, 2.39, 3.01], [5.54, 4.84, 3.45], [2.07, 4.75, 3.74], [8.8, 4.66, 3.84], [0.42, 6.94, 4.43], [3.71, 6.98, 4.47], [7.04, 6.99, 4.53], [2.02, 1.85, 5.06], [5.36, 1.84, 5.16], [8.75, 1.79, 5.17], [3.76, 4.06, 5.82], [7.04, 4.02, 5.9], [0.46, 4.02, 6.02], [2.1, 6.26, 6.64], [5.39, 6.25, 6.64], [8.7, 6.22, 6.66], [3.74, 1.12, 7.34], [0.43, 1.09, 7.36], [7.05, 1.08, 7.38], [5.4, 3.32, 8.02], [2.07, 3.32, 8.11], [8.72, 3.26, 8.19], [3.78, 5.55, 8.84], [0.39, 5.49, 8.86], [6.98, 5.51, 8.89], [2.07, 0.32, 9.47], [8.67, 0.36, 9.55], [5.37, 0.39, 9.59], [3.78, 2.62, 10.17], [7.0, 2.59, 10.29], [0.59, 2.46, 10.62], [2.12, 4.93, 11.0], [8.74, 4.68, 11.01], [0.39, 6.87, 11.62], [7.03, 6.92, 11.6], [5.01, 4.89, 11.62], [3.52, 0.09, 11.84], [5.54, 2.0, 12.52], [8.44, 1.69, 12.63], [2.94, 3.07, 12.73], [0.26, 3.99, 13.31], [1.17, 1.14, 13.53], [5.82, 6.67, 13.99], [2.48, 5.8, 14.03], [9.09, 6.61, 14.14], [3.78, 1.16, 14.59], [4.71, 4.04, 14.76], [2.0, 3.1, 15.36], [6.42, 1.84, 15.41], [9.31, 2.07, 15.55], [1.47, 0.22, 16.28], [10.07, 5.0, 16.44], [7.84, 6.97, 16.51], [4.59, 6.92, 16.48], [6.01, 4.7, 17.16], [2.8, 4.98, 17.08], [4.27, 2.46, 17.46], [7.86, 2.62, 17.84], [1.11, 2.72, 17.92], [9.5, 0.43, 18.5], [6.22, 0.38, 18.56], [2.89, 0.36, 18.68], [7.87, 5.52, 19.22], [4.48, 5.55, 19.32], [1.14, 5.58, 19.23], [6.15, 3.3, 19.9], [2.83, 3.33, 20.0], [9.47, 3.34, 20.1], [7.82, 1.09, 20.72], [4.53, 1.11, 20.75], [1.21, 1.13, 20.79], [6.16, 6.24, 21.46], [9.47, 6.26, 21.48], [2.84, 6.29, 21.48], [4.49, 4.03, 22.1], [7.82, 4.03, 22.21], [1.19, 4.08, 22.3], [6.12, 1.8, 22.94], [9.51, 1.85, 22.94], [2.94, 1.86, 23.07], [7.82, 6.99, 23.58], [1.24, 7.0, 23.63], [4.53, 6.95, 23.69], [6.06, 4.66, 24.27], [2.88, 4.76, 24.37], [9.33, 4.84, 24.66], [7.77, 2.4, 25.1], [1.27, 2.67, 25.25], [9.54, 0.46, 25.69], [2.86, 0.39, 25.77], [4.83, 2.45, 25.86], [6.32, 7.23, 25.92], [8.54, 14.62, 2.2], [0.13, 9.84, 2.25], [2.09, 7.78, 2.34], [5.33, 7.85, 2.42], [3.69, 10.06, 2.87], [7.1, 9.78, 3.0], [5.55, 12.23, 3.44], [2.08, 12.15, 3.74], [8.8, 12.05, 3.84], [0.42, 14.33, 4.42], [3.71, 14.37, 4.48], [7.04, 14.38, 4.55], [2.02, 9.24, 5.05], [5.37, 9.23, 5.16], [8.76, 9.18, 5.15], [3.77, 11.45, 5.81], [7.05, 11.41, 5.9], [0.47, 11.4, 6.01], [2.1, 13.65, 6.64], [5.39, 13.64, 6.66], [8.69, 13.61, 6.69], [3.74, 8.51, 7.33], [0.43, 8.48, 7.36], [7.06, 8.47, 7.37], [5.42, 10.71, 8.01], [2.1, 10.7, 8.12], [8.71, 10.66, 8.22], [3.8, 12.93, 8.87], [0.42, 12.89, 8.84], [6.98, 12.87, 8.97], [2.08, 7.72, 9.46], [8.68, 7.75, 9.54], [5.36, 7.8, 9.57], [3.84, 10.07, 10.2], [7.02, 9.97, 10.3], [0.65, 9.84, 10.62], [2.14, 12.34, 11.04], [8.66, 12.05, 11.16], [0.36, 14.26, 11.66], [7.04, 14.3, 11.66], [5.08, 12.28, 11.78], [3.57, 7.52, 11.84], [5.62, 9.46, 12.59], [8.44, 9.1, 12.68], [2.96, 10.47, 12.75], [0.23, 11.38, 13.33], [1.18, 8.54, 13.51], [5.8, 14.06, 14.03], [7.41, 11.67, 13.95], [2.46, 13.19, 14.09], [9.12, 14.02, 14.07], [3.79, 8.53, 14.6], [4.71, 11.41, 14.78], [2.03, 10.47, 15.38], [6.44, 9.16, 15.45], [9.26, 9.47, 15.53], [1.4, 7.51, 16.25], [9.79, 12.31, 16.3], [7.83, 14.41, 16.39], [4.62, 14.33, 16.49], [6.26, 12.08, 16.92], [2.91, 12.35, 17.09], [4.4, 9.9, 17.52], [7.85, 9.98, 17.83], [1.17, 10.08, 17.93], [9.51, 7.81, 18.53], [6.18, 7.77, 18.58], [2.87, 7.76, 18.62], [7.91, 12.88, 19.12], [4.6, 12.9, 19.25], [1.19, 12.96, 19.27], [6.17, 10.68, 19.9], [2.89, 10.74, 19.99], [9.45, 10.72, 20.12], [7.8, 8.48, 20.75], [4.52, 8.51, 20.76], [1.22, 8.53, 20.77], [6.19, 13.62, 21.42], [9.48, 13.65, 21.44], [2.87, 13.67, 21.47], [4.51, 11.42, 22.09], [7.82, 11.42, 22.22], [1.2, 11.47, 22.3], [6.11, 9.19, 22.97], [9.5, 9.24, 22.96], [2.94, 9.26, 23.06], [7.83, 14.39, 23.56], [1.25, 14.38, 23.64], [4.54, 14.34, 23.68], [6.07, 12.06, 24.27], [2.88, 12.15, 24.37], [9.32, 12.24, 24.67], [7.77, 9.78, 25.11], [1.27, 10.06, 25.24], [9.54, 7.86, 25.69], [2.86, 7.78, 25.77], [4.83, 9.84, 25.86], [6.34, 14.62, 25.92], [7.19, 4.2, 13.24], [7.85, 4.35, 15.55]], "top_of_the_easiest_route_A": [[2.48, 3.05, 0.0], [7.44, 1.54, 0.0], [0.8, 0.69, 0.02], [6.15, 6.2, 0.55], [5.23, 3.34, 0.74], [7.93, 4.27, 1.31], [3.5, 5.59, 1.38], [0.66, 5.25, 1.45], [4.3, 5.25, 26.66], [1.45, 5.59, 26.74], [6.94, 4.27, 26.8], [9.64, 3.34, 27.37], [8.72, 6.2, 27.56], [4.16, 0.69, 28.09], [2.48, 10.44, 0.0], [7.44, 8.93, 0.0], [0.8, 8.08, 0.02], [6.15, 13.59, 0.55], [5.23, 10.73, 0.74], [7.93, 11.66, 1.31], [3.5, 12.98, 1.38], [0.66, 12.64, 1.45], [4.3, 12.64, 26.66], [1.45, 12.98, 26.74], [6.94, 11.66, 26.8], [9.64, 10.73, 27.37], [8.72, 13.59, 27.56], [4.16, 8.08, 28.09], [8.54, 7.24, 2.19], [0.12, 2.45, 2.26], [2.1, 0.39, 2.34], [5.33, 0.46, 2.42], [3.68, 2.67, 2.87], [7.09, 2.4, 3.01], [5.52, 4.84, 3.46], [2.07, 4.76, 3.73], [8.79, 4.66, 3.84], [0.42, 6.96, 4.43], [3.69, 6.99, 4.48], [7.03, 6.99, 4.53], [2.02, 1.85, 5.06], [5.35, 1.85, 5.15], [8.75, 1.8, 5.16], [3.75, 4.08, 5.81], [7.02, 4.02, 5.9], [0.44, 4.03, 5.99], [2.08, 6.3, 6.62], [5.37, 6.26, 6.64], [8.69, 6.22, 6.67], [3.73, 1.11, 7.33], [0.41, 1.07, 7.35], [7.0, 1.11, 7.36], [5.38, 3.36, 8.03], [2.04, 3.29, 8.07], [8.7, 3.31, 8.19], [3.77, 5.58, 8.81], [0.28, 5.61, 8.74], [7.0, 5.5, 8.95], [2.07, 0.3, 9.46], [8.53, 0.48, 9.46], [5.33, 0.41, 9.59], [3.78, 2.62, 10.18], [6.97, 2.66, 10.29], [0.49, 2.37, 10.62], [1.88, 4.67, 10.56], [8.65, 4.69, 11.17], [-0.01, 6.91, 11.43], [7.08, 6.97, 11.74], [5.19, 4.89, 11.54], [3.55, 0.16, 11.85], [5.59, 2.14, 12.58], [8.44, 1.84, 12.69], [2.98, 3.28, 12.74], [0.3, 4.04, 13.4], [1.23, 1.2, 13.5], [5.88, 6.68, 14.11], [7.5, 4.31, 14.13], [2.59, 5.78, 14.68], [9.15, 6.68, 14.11], [3.8, 1.17, 14.57], [4.74, 4.0, 14.84], [2.03, 3.05, 15.45], [6.44, 1.77, 15.41], [9.3, 2.1, 15.49], [1.43, 0.12, 16.26], [9.83, 4.9, 16.32], [7.85, 6.96, 16.43], [4.61, 6.9, 16.55], [6.25, 4.68, 16.98], [2.86, 4.89, 17.26], [4.42, 2.45, 17.54], [7.87, 2.6, 17.8], [1.14, 2.64, 17.97], [9.51, 0.41, 18.52], [6.23, 0.36, 18.55], [2.9, 0.33, 18.65], [7.92, 5.5, 19.15], [4.61, 5.51, 19.3], [1.16, 5.56, 19.32], [6.19, 3.27, 19.9], [2.89, 3.31, 20.02], [9.47, 3.32, 20.1], [7.83, 1.08, 20.73], [4.55, 1.09, 20.74], [1.23, 1.12, 20.78], [6.2, 6.23, 21.44], [9.49, 6.25, 21.45], [2.88, 6.28, 21.5], [4.51, 4.02, 22.11], [7.84, 4.02, 22.21], [1.2, 4.06, 22.31], [6.13, 1.79, 22.95], [9.52, 1.84, 22.96], [2.95, 1.85, 23.06], [7.84, 6.99, 23.57], [1.26, 6.99, 23.65], [4.55, 6.95, 23.7], [6.08, 4.66, 24.27], [2.89, 4.76, 24.38], [9.34, 4.84, 24.66], [7.78, 2.39, 25.11], [1.27, 2.67, 25.24], [9.54, 0.46, 25.69], [2.87, 0.39, 25.77], [4.83, 2.45, 25.86], [6.34, 7.23, 25.92], [8.54, 14.63, 2.19], [0.12, 9.84, 2.26], [2.09, 7.78, 2.34], [5.32, 7.85, 2.42], [3.68, 10.06, 2.87], [7.09, 9.78, 3.0], [5.53, 12.23, 3.45], [2.07, 12.14, 3.74], [8.8, 12.06, 3.84], [0.42, 14.33, 4.42], [3.7, 14.37, 4.47], [7.03, 14.38, 4.54], [2.01, 9.25, 5.06], [5.35, 9.22, 5.17], [8.74, 9.17, 5.15], [3.75, 11.45, 5.82], [7.03, 11.4, 5.89], [0.46, 11.41, 6.01], [2.1, 13.65, 6.63], [5.38, 13.63, 6.65], [8.65, 13.64, 6.66], [3.7, 8.51, 7.38], [0.45, 8.51, 7.39], [7.06, 8.46, 7.38], [5.4, 10.71, 7.98], [2.08, 10.71, 8.14], [8.7, 10.66, 8.2], [3.79, 12.93, 8.86], [0.41, 12.88, 8.87], [6.93, 12.86, 8.99], [2.11, 7.78, 9.64], [8.68, 7.72, 9.55], [5.41, 7.77, 9.58], [3.9, 10.1, 10.2], [7.02, 9.94, 10.25], [0.5, 9.94, 10.55], [2.15, 12.34, 11.04], [8.49, 11.95, 11.26], [0.38, 14.27, 11.66], [6.99, 14.43, 11.7], [5.07, 12.33, 11.82], [3.95, 7.57, 11.9], [5.73, 9.59, 12.67], [8.48, 9.17, 12.74], [3.0, 10.44, 12.72], [0.29, 11.41, 13.31], [1.22, 8.51, 13.42], [5.77, 14.04, 14.06], [7.54, 11.71, 14.29], [2.49, 13.21, 14.03], [9.19, 14.06, 14.08], [3.81, 8.55, 14.62], [4.7, 11.41, 14.82], [2.01, 10.48, 15.34], [6.44, 9.17, 15.48], [9.31, 9.49, 15.55], [1.42, 7.6, 16.34], [9.82, 12.29, 16.44], [7.86, 14.35, 16.4], [4.59, 14.3, 16.48], [6.23, 12.1, 16.97], [2.83, 12.35, 17.07], [4.32, 9.87, 17.48], [7.87, 10.0, 17.81], [1.14, 10.09, 17.91], [9.51, 7.79, 18.52], [6.23, 7.78, 18.57], [2.89, 7.75, 18.71], [7.9, 12.9, 19.15], [4.57, 12.9, 19.24], [1.17, 12.94, 19.24], [6.16, 10.68, 19.89], [2.88, 10.72, 19.99], [9.46, 10.72, 20.1], [7.83, 8.48, 20.73], [4.54, 8.5, 20.77], [1.23, 8.52, 20.8], [6.19, 13.62, 21.43], [9.49, 13.64, 21.48], [2.87, 13.66, 21.46], [4.51, 11.42, 22.09], [7.83, 11.41, 22.21], [1.21, 11.46, 22.3], [6.13, 9.18, 22.96], [9.52, 9.23, 22.95], [2.96, 9.26, 23.08], [7.84, 14.37, 23.58], [1.25, 14.38, 23.63], [4.55, 14.34, 23.68], [6.07, 12.05, 24.27], [2.89, 12.15, 24.37], [9.34, 12.23, 24.67], [7.78, 9.78, 25.11], [1.28, 10.06, 25.25], [9.55, 7.85, 25.69], [2.86, 7.78, 25.78], [4.84, 9.84, 25.86], [6.33, 14.62, 25.92], [2.08, 6.11, 12.42]]}, "run_times": ["search for forms and paths on the learned potential PET-MAD, 31 runs (127 to 225 atoms): 1 to 985 s each on 8 vCPUs (AMD EPYC, AMD EPYC 9755, Intel Xeon).", "search for forms and paths on the learned potential PET-MAD, 2 runs (223 to 225 atoms): 5,789 to 10,785 s each on 16 vCPUs (AMD EPYC 9755, Intel Xeon 6975P-C).", "force constants on the learned potential PET-MAD, from which DFT's optimiser starts, 28 runs (223 to 225 atoms): 59 to 496 s each on 8 vCPUs (AMD EPYC 9755).", "r²SCAN relaxations of forms, paths and saddles in the DFT code, 35 runs (223 to 225 atoms): 21 to 347 s each on one H100.", "r²SCAN single point, with a search for lower electronic states, in the DFT code, 25 runs (127 to 225 atoms): 56 to 161 s each on one H100.", "PBEsol stresses of the perfect crystal, for its lattice, in the DFT code (1 atoms): 38 s on 16 vCPUs (Intel Xeon).", "PBEsol single point, with a search for lower electronic states, in the DFT code, 16 runs (127 to 225 atoms): 18 to 78 s each on one H100.", "RPBE stresses of the perfect crystal, for its lattice, in the DFT code (1 atoms): 9 s on 16 vCPUs (Intel Xeon).", "RPBE single point, with a search for lower electronic states, in the DFT code, 16 runs (127 to 225 atoms): 17 to 87 s each on one H100.", "r²SCAN relaxations of forms, paths and saddles in the DFT code, 18 runs (127 to 129 atoms): 396 to 10,937 s each on 8 vCPUs (AMD EPYC, AMD EPYC 9755, Intel Xeon, Intel Xeon 6975P-C).", "r²SCAN single point, with a search for lower electronic states, in the DFT code, 4 runs (128 to 129 atoms): 1,254 to 1,582 s each on 16 vCPUs (AMD EPYC 9755, Intel Xeon 6975P-C)."]}